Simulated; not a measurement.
{"formula": "LaTiSbO6", "space_group": "P-31c", "property": "dielectric response", "method": {"name": "r²SCAN perturbation theory, at 0 K", "program": "dft", "known_error": "In our tests against measurements, in r²SCAN, electronic permittivities under 5, in transition metals' compounds, were typically 10% off (4 crystals), and static ones from 20 to 40 were 16% off (20, mostly measured at room temperature)."}, "notes": ["The indices and the reflectance, at normal incidence, hold well below the gap and above the vibrations, and the polarisability is by Clausius and Mossotti's relation. A single permittivity is a mean over directions, and the single index and the reflectance follow from the mean electronic permittivity. The principal indices are listed lowest first, and the birefringence is their spread.", "Tensors have x along a and y in the plane of a and b, and a Born tensor is that of the atom at its site's listed position, with a row for each direction of the field.", "The listed frequencies are harmonic, at Γ and transverse, with each degenerate set given once. Stability away from Γ wasn't calculated.", "The values leave out spin–orbit coupling.", "The remaining notes are on the crystal's structure and ground state.", "In a wide-gap oxide of Ti, V, Nb, Ta, Mo or W, the gap in r²SCAN is typically 0 to 15% below the measured edge of absorption, by our tests."], "caution": "The crystal's structure or ground state is in some doubt; see the notes after the results.", "values": {"static_permittivity": 21.9, "electronic_permittivity": 4.24, "ionic_permittivity": 17.6, "refractive_index": 2.06, "principal_refractive_indices": [1.949, 2.113, 2.113], "birefringence": 0.165, "reflectance_below_the_gap": 0.12, "electronic_polarisability_Å3_per_formula_unit": 15.2, "static_permittivity_tensor": [[23.0, 0, 0], [0, 23.0, 0], [0, 0, 19.6]], "electronic_permittivity_tensor": [[4.47, 0, 0], [0, 4.47, 0], [0, 0, 3.8]], "born_charges_e": [{"site": "La", "mean": 4.58, "tensor": [[4.21, 0.17, 0], [-0.17, 4.21, 0], [0, 0, 5.3]]}, {"site": "Ti", "mean": 5.12, "tensor": [[5.76, 0, 0], [0, 5.76, 0], [0, 0, 3.84]]}, {"site": "Sb", "mean": 4.61, "tensor": [[5.37, 0, 0], [0, 5.37, 0], [0, 0, 3.1]]}, {"site": "O", "mean": -2.38, "tensor": [[-2.51, -0.47, 0.11], [-0.53, -2.6, -0.92], [0.21, -0.95, -2.04]]}], "infrared_active_frequencies_cm-1": [91, 110, 121, 148, 186, 265, 292, 352, 404, 467, 490, 507, 574, 623], "permittivity_that_each_adds": [0.3, 3.73, 4.85, 0.09, 0.24, 0.44, 3.42, 0.54, 2.06, 0.63, 0.8, 0.23, 0.2, 0.09], "other_optical_frequencies_cm-1": [88, 124, 145, 180, 221, 290, 302, 305, 325, 353, 427, 477, 523, 544, 634, 655, 658, 678, 680, 710], "highest_polar_longitudinal_frequency_cm-1": 714}, "structure": {"cell": {"a": 5.226, "c": 10.372}, "sites": [["La", "2b", 0, 0, 0], ["Ti", "2c", "1/3", "2/3", 0.25], ["Sb", "2d", "2/3", "1/3", 0.25], ["O", "12i", 0.002, 0.3754, 0.1445]], "relaxed_in": "r²SCAN", "starting_structure": "a calculated one from the Alexandria database"}, "ground_state": {"method": "r²SCAN", "program": "dft", "energy_above_hull_meV_per_atom": 8, "magnetic_order": "none"}, "notes_on_the_results": {"notes": ["Of the 17.6 that the ions add to the mean permittivity, 4.85 comes from the vibration at 121 cm⁻¹ (kinetic energy 65% La, 16% O and 15% Sb), 3.73 from that at 110 cm⁻¹ (44% La, 32% Sb and 17% O) and 3.42 from that at 292 cm⁻¹ (75% O and 16% Sb). The lowest vibration that adds 0.1 or more is at 91 cm⁻¹ (98% La), and adds 0.30. The polar vibrations' mean frequency, weighted by what each adds and taken over inverse squares, is 153 cm⁻¹.", "The lowest optical vibration's kinetic energy is 48% Sb, 35% O and 17% Ti, and the highest one's 75% O, 14% Ti and 11% Sb.", "The structure's symmetry forbids piezoelectricity.", "The remaining notes are on the crystal's structure and ground state.", "The crystal lies 8 meV per atom above another structure of this formula, one built by analogy with a form of LaTiTaO₆, in space group Pna2_1."]}, "run_times": {"this_property": ["r²SCAN DFPT Γ-point phonons, permittivity and Born charges with their ground state (18 atoms, 48 k-points, further k-points of its own for the field's response): 91 s on 16 vCPUs (Intel Xeon)."]}}